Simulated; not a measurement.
{"formula": "C13H13F3O2", "space_group": "P-1", "property": "band gap", "method": {"name": "HSE06, without phonons or spin–orbit coupling, but for the values that name the coupling", "program": "dft", "known_error": "In our tests on crystals of molecules or rare-gas atoms, HSE06's gap was 2 to 4.6 eV narrower than our G₀W₀'s and 3.8 narrower than one measured band gap, though 0.3 above one edge of absorption."}, "notes": ["Coordinates of k are in the reciprocal axes of the conventional cell."], "structure": {"cell": {"a": 5.453, "b": 10.706, "c": 10.734, "alpha": 62.63, "beta": 89, "gamma": 82.02}, "sites": [["C", "2i", 0.0009, 0.196, 0.3288], ["C", "2i", 0.0439, 0.6582, 0.7174], ["C", "2i", 0.111, 0.3359, 0.9087], ["C", "2i", 0.1714, 0.8709, 0.703], ["C", "2i", 0.1768, 0.1833, 0.94], ["C", "2i", 0.262, 0.5769, 0.795], ["C", "2i", 0.262, 0.1565, 0.8189], ["C", "2i", 0.3238, 0.4204, 0.8371], ["C", "2i", 0.3887, 0.791, 0.7811], ["C", "2i", 0.3983, 0.3984, 0.7095], ["C", "2i", 0.4331, 0.6452, 0.8262], ["C", "2i", 0.444, 0.7763, 0.3771], ["C", "2i", 0.4761, 0.2408, 0.7526], ["H", "2i", 0.0544, 0.6212, 0.163], ["H", "2i", 0.0918, 0.3917, 0.3096], ["H", "2i", 0.0635, 0.3411, 1.0056], ["H", "2i", 0.1346, 0.9845, 0.6675], ["H", "2i", 0.1055, 0.1932, 0.7421], ["H", "2i", 0.1709, 0.1346, 0.3895], ["H", "2i", 0.2435, 0.4414, 0.6309], ["H", "2i", 0.2724, 0.9125, 0.1131], ["H", "2i", 0.3192, 0.0427, 0.8559], ["H", "2i", 0.3955, 0.4168, 0.1145], ["H", "2i", 0.4843, 0.3771, 0.9119], ["H", "2i", 0.5252, 0.8416, 0.8064], ["H", "2i", 0.4475, 0.5439, 0.3392], ["O", "2i", 0.1684, 0.0862, 0.0582], ["O", "2i", 0.3181, 0.8084, 0.1512], ["F", "2i", 0.2492, 0.7081, 0.4332], ["F", "2i", 0.3723, 0.277, 0.5217], ["F", "2i", 0.3751, 0.9131, 0.3461]], "relaxed_in": "r²SCAN+rVV10", "starting_structure": "a measured one from the Crystallography Open Database"}, "values": {"band_gap_eV": 4.96, "gap_type": "direct", "valence_top_at": "zone-boundary point k = (0, 0.5, 0.5)", "conduction_bottom_at": "zone-boundary point k = (0, 0.5, 0.5)", "least_direct_gap_eV": 4.96, "band_gap_with_spin_orbit_eV": 4.96}, "ground_state": {"method": "r²SCAN+rVV10", "program": "dft", "energy_above_hull_meV_per_atom": 194, "band_gap_eV": 4.0, "magnetic_order": "none"}, "notes_on_the_results": {"notes": ["Spin–orbit coupling doesn't change the gap in r²SCAN on this structure, and so is taken not to change HSE06's.", "The remaining notes are on the crystal's structure and ground state.", "Its volume ends 10% smaller than in the measured structure from which it began. The calculation leaves out thermal and zero-point expansion."]}, "run_times": {"this_property": ["HSE06 single point with band energies (62 atoms, 12 k-points, bands at 4 k-points): 39 s on 16 vCPUs (Intel Xeon).", "r²SCAN single point, 2 runs (62 atoms): 16 s (16 k-points) and 41 s (90 k-points) on 16 vCPUs (Intel Xeon).", "r²SCAN single point with band energies, 2 runs (62 atoms, 16 k-points): 20 s (bands at 8 k-points) and 28 s (bands at 81 k-points) on 16 vCPUs (Intel Xeon).", "r²SCAN+SOC single point with band energies (62 atoms, 16 k-points, with a search for the band edges over many further k-points): 65 s on 16 vCPUs (Intel Xeon).", "Together these used 56 vCPU-minutes.", "Of these, the runs added for a study of the band edges with spin–orbit coupling (methods run: r²SCAN, r²SCAN+SOC) used 45 vCPU-minutes.", "A calculation may also rest on runs that weren't added for it."]}}